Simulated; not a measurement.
{"formula": "AsSF", "space_group": "P2_1/m", "property": "point defect", "of": {"defect": "O on F's site"}, "method": {"name": "HSE06 supercell at one k-point, with the atoms held where r²SCAN+rVV10 left them after a search in PBEsol, and corrected for its size", "program": "VASP 6.6.1, with our DFT code for the band gap and the permittivities, and pydefect 0.10.1 for the correction", "known_error": "Only two deep acceptors' levels were checked, which were 0.06 and 0.13 eV deeper than measured; it binds localised holes less deeply than our study in r²SCAN, by up to 2 eV in the widest gaps."}, "notes": ["Charges from +1 to −1 were calculated, in a supercell of 48 atoms whose images lie 10.4 Å apart. There, at one mean-value k-point, away from Γ, VASP relaxed nine defect structures with PBEsol, and then, with r²SCAN+rVV10, the best at each charge that the defect held. A relaxation stops, often at its first step in the second functional, once it is predicted to gain under 4 meV more in the first or 8 meV in the second, and that gain is counted. One that runs out of steps may have up to 50 meV left. The size correction (after Kumagai and Oba) uses a static permittivity of 3.9 to 9.7 by axis.", "Only the nearest neighbours are listed, so longer bonds may be left out.", "The remaining notes are on the crystal's structure and ground state.", "The gap in r²SCAN+rVV10 is typically 20 to 30% too narrow, by our tests."], "caution": "Some of these results are doubtful; see the notes after them.", "values": {"host_band_gap_eV": 3.45, "stable_charges": [0, -1], "further_charges_may_be_stable": true, "transition_levels": [{"charges": "0/-1", "above_valence_band_eV": 0.91, "below_conduction_band_eV": 2.53}]}, "structure": {"cell": {"a": 4.668, "b": 3.266, "c": 8.117, "beta": 92.7}, "sites": [["As", "2e", 0.2366, 0.25, 0.1702], ["S", "2e", 0.764, 0.25, 0.6393], ["F", "2e", 0.6166, 0.25, 0.1407]], "relaxed_in": "r²SCAN+rVV10", "starting_structure": "a calculated one from the Alexandria database"}, "ground_state": {"method": "r²SCAN+rVV10", "program": "our DFT code", "energy_above_hull_meV_per_atom": 54, "magnetic_order": "none"}, "notes_on_the_results": {"notes": ["VASP then ran HSE06 on three of the defect's structures and on the perfect cell, with the atoms held. Those are the states that were stable in r²SCAN or might become so, and the hybrid hasn't tested any other charge. The valence-band top is the perfect cell's highest level, moved by r²SCAN's step from its k-point to the true top, and the gap of 3.4 eV is HSE06's by our DFT code.", "As the Fermi level rises through the gap, the defect's charge goes from 0 to −1. (0/−1) lies 0.91 eV above the valence-band top and 2.53 eV below the conduction-band bottom. No positive state was found to be stable in the gap (but no starting structure put a second hole into the first one's distortion).", "Counting from the valence-band top, the study from r²SCAN+rVV10's energies, in the same gap, has (0/−1) at 1.26 eV. That study's energy at a charge of 0 isn't plain r²SCAN's, whose self-interaction tends to spread a carrier. The trapped hole's energy is taken from its orbital, as calculated in the same structure without that carrier.", "At a charge of −1, it has 1 As at 1.74 Å, where F had 1 As at 1.80 Å, and lies 0.5 Å off the site. At a charge of 0, with one unpaired electron and 88% of the atoms' spin on one O, one As and two S, it has 1 As at 1.67 Å, where F had 1 As at 1.80 Å, and lies 0.3 Å off the site.", "With self-interaction taken out, the study in r²SCAN traps a hole 1.26 eV from the valence-band top, at a charge of 0. Methods can differ by half an eV or more on such a carrier, even on one structure.", "HSE06 often makes so wide a gap too narrow, by a few tenths of an eV or, in the widest, by over 2 eV, so levels may lie further from one edge or both than is given, and one just inside the true gap may be missed.", "The remaining notes are on the crystal's structure and ground state.", "The crystal's relaxation began in space group P-1 with 6 atoms in the primitive cell, and ended within 0.03 Å of the higher symmetry of space group P2_1/m.", "Started from a learned potential's guess instead, DFT relaxes the crystal into another form, with space group C2/m and 20.57 Å³ per atom, which is 5 meV per atom lower."]}, "run_times": {"this_property": ["Our DFT code, r²SCAN single point, 2 runs (6 atoms): 9 s (80 k-points) and 17 s (324 k-points) on 4 vCPUs (AMD EPYC).", "Our DFT code, r²SCAN single point with band energies, 3 runs (6 atoms, 80 k-points): from 10 s (bands at 75 k-points) to 12 s (bands at 60 k-points) on 4 vCPUs (AMD EPYC), summing to 33 s.", "Our DFT code, HSE06 single point with band energies (6 atoms, 80 k-points, bands at 6 k-points): 47 s on 16 vCPUs (AMD EPYC).", "Our DFT code, r²SCAN single point with band energies (6 atoms, 144 k-points, bands at 4 k-points): 13 s on 4 vCPUs (Intel Xeon).", "Our DFT code, r²SCAN DFPT Γ-point phonons, permittivity and Born charges with their ground state (6 atoms, 120 k-points, further k-points of its own for the field's response): 19 s on 16 vCPUs (AMD EPYC).", "pydefect, finite-size charge corrections, 13 runs: 1 to 3 s each on 4 vCPUs (AMD EPYC), summing to 26 s.", "Its runs, timed or not, include those on the perfect crystal, and the semilocal search for the defect's structures."]}}